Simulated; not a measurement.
{"formula": "AgTcH2Cl8", "space_group": "P-1", "property": "effective masses", "method": {"name": "r²SCAN+rVV10 without spin–orbit coupling or phonons, as the bare bands' conductivity masses, averaged over each edge's carriers at 300 K", "program": "The DFT code and BoltzTraP2 26.3.1", "known_error": "We have no test on magnets or on bands as narrow as its holes', whose masses depend strongly on the functional, and whose real carriers often hop as small polarons."}, "notes": ["A carrier's mass is the harmonic mean over directions.", "The distance to the next band is the least at one k-point, among the states within 0.1 eV of the edge.", "The moments are held in their order, which a real crystal may have lost at 300 K. Another order, even of nearly the same energy, can halve or double a heavy mass.", "The remaining notes are on the crystal's structure and ground state.", "Without a U, the gap in r²SCAN+rVV10 of a compound with moments on an open d shell can be several times too narrow.", "r²SCAN+rVV10 can choose the wrong magnetic order, or give one to a crystal that really has none."], "caution": "Some of these results are doubtful; see the notes after them.", "structure": {"cell": {"a": 5.764, "b": 6.212, "c": 7.458, "alpha": 92.9, "beta": 88.4, "gamma": 90.87}, "sites": [["Ag", "1a", 0, 0, 0], ["Tc", "1b", 0, 0, 0.5], ["H", "2i", 0.259, 0.318, 0.2277], ["Cl", "2i", 0.2274, 0.813, 0.2818], ["Cl", "2i", 0.2353, 0.8711, 0.7234], ["Cl", "2i", 0.245, 0.3064, 0.4749], ["Cl", "2i", 0.2671, 0.3149, 0.0415]], "relaxed_in": "r²SCAN+rVV10", "starting_structure": "a calculated one from the Alexandria database"}, "values": {"electron_mass_mₑ": 2.2, "electron_masses_by_direction_mₑ": {"at 2° from c": 0.81, "at 11° from [110]": 10, "at 7° from [1−10]": 38}, "electron_density_of_states_mass_mₑ": 3.6, "effective_density_of_conduction_states_at_300_K_per_cm3": 1.7e+20, "distance_to_the_next_conduction_band_of_its_spin_eV": 1.37, "hole_mass_mₑ": 4.0, "hole_masses_by_direction_mₑ": {"at 11° from the normal to the ab plane": 2.2, "at 14° from a": 5.6, "at 8° from the normal to the ac plane": 9.1}, "hole_density_of_states_mass_mₑ": 4.5, "effective_density_of_valence_states_at_300_K_per_cm3": 2.4e+20, "distance_to_the_next_valence_band_of_its_spin_eV": 0.02}, "ground_state": {"method": "r²SCAN+rVV10", "program": "dft", "energy_above_hull_meV_per_atom": 21, "magnetic_order": "antiferromagnetic"}, "notes_on_the_results": {"notes": ["The gap of these bands, 0.16 eV, is well under HSE06's, 1.03, so their edges may be other states than the real ones, or have other shapes.", "The magnetic cell is twice as large as the crystal's primitive cell. That folds the bands, so the next band can be the same one, brought from another wavevector."]}, "run_times": {"this_property": ["r²SCAN+rVV10 single point with band energies, 5 runs (24 atoms, 180 k-points, spin-polarised): from 51 s (bands at 55 k-points) to 1.9 min (bands at 320 k-points) on 16 vCPUs (Intel Xeon), summing to 8.1 min.", "BoltzTraP2, band interpolation and Boltzmann transport (24 atoms, 10 bands, 568 irreducible k-points): 7 s on 4 vCPUs (AMD EPYC).", "Together these used 2.2 vCPU-hours."]}}